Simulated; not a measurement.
{"formula": "Ba3LaTa3O12", "space_group": "R3m", "property": "Bader charges", "method": {"name": "r²SCAN, with Bader's analysis of the density", "program": "our DFT code", "known_error": "In our tests on over 100 crystals, our DFT code's and VASP's mean charges of an element differed by 0.01 e in the median, and by about 0.3 e at most, in perchlorates, where our DFT code's match a calculation with all the electrons."}, "notes": ["Sites are numbered by element in the order of the structure's list, and are given only where an element's atoms differ by 0.05 e or more.", "A Bader charge is not an oxidation state: in a salt it's usually smaller, and in an alloy it also counts how the atoms share the space.", "Our own script averages the atoms' charges, and gives any maximum of the density on a bond between two like atoms of a non-metal or metalloid to those atoms.", "The values leave out spin–orbit coupling.", "The remaining notes are on the crystal's structure and ground state.", "In a wide-gap oxide of Ti, V, Nb, Ta, Mo or W, the gap in r²SCAN is typically 0 to 15% below the measured edge of absorption, by our tests."], "structure": {"cell": {"a": 5.751, "c": 27.678}, "sites": [["Ba", "3a", 0, 0, 0], ["Ba", "3a", 0, 0, 0.1546], ["Ba", "3a", 0, 0, 0.5776], ["La", "3a", 0, 0, 0.722], ["Ta", "3a", 0, 0, 0.2901], ["Ta", "3a", 0, 0, 0.4434], ["Ta", "3a", 0, 0, 0.8664], ["O", "9b", 0.1662, 0.8338, 0.3241], ["O", "9b", 0.1656, 0.8344, 0.9091], ["O", "9b", 0.1685, 0.8315, 0.078], ["O", "9b", 0.1689, 0.8311, 0.4934]], "relaxed_in": "r²SCAN", "starting_structure": "a calculated one from the Materials Project"}, "values": {"mean_charges_e": {"Ba": 1.59, "La": 2.22, "Ta": 2.95, "O": -1.32}, "charges_of_unlike_sites_e": {"Ta1": 2.95, "Ta2": 2.91, "Ta3": 2.98, "O1": -1.28, "O2": -1.37, "O3": -1.27, "O4": -1.36}, "mean_basin_volumes_Å3": {"Ba": 20.8, "La": 19.6, "Ta": 9.1, "O": 12.9}}, "ground_state": {"method": "r²SCAN", "program": "our DFT code", "energy_above_hull_meV_per_atom": 42, "magnetic_order": "none"}, "run_times": {"this_property": ["Our DFT code, r²SCAN single point with Bader charges (19 atoms, 196 k-points): 52 s on 4 vCPUs (AMD EPYC)."]}}